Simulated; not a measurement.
{"material": "amorphous SiO₂/largely crystalline HfO₂ with an oxide layer of 50% Gd and 50% Ti", "family": "dipole layers between amorphous silica and largely crystalline hafnia", "design": {"dopant": "Gd", "codopant": "Ti", "share": 50}, "added_cations_1e14_per_cm2": {"Gd": 3.63, "Ti": 3.63}, "method": "Learned potentials made this structure. NEP89 quenched the two films, and PET-MAD relaxed them, and then, with every mass set to 25 u, melted the middle of the stack at 5000 K, held it at 3200 K for 4.5 ps, cooled it to 1400 K in 9 ps and then to 100 K, and relaxed it. r²SCAN in VASP at 420 eV (PAW, Γ point, dipole correction) then relaxed it for up to 12 steps, towards 0.12 eV/Å. Atoms tagged 0 stayed where the potentials put them, and those tagged 2 moved as one body. A threshold shift is the vacuum step of a blank, which is the same stack with a layer of HfO₂, less this stack's. The learned potential is poor for open 4f shells, so it melted Y in place of Gd, and only the DFT relaxation tells the two apart. There Gd is trivalent, with its 4f electrons held in the core, so their levels are left out of the gap. Our DFT code has no PAW file of Eu, Gd or Yb with 4f in the core, so VASP calculated these cells. The undoped ones are our DFT code's.", "check_against_measurements": "This method missed its check: for six elements, differences between mean shifts were 0.32 V off, where 0.25 was allowed and predicting no change gives 0.44. That supports a large change's direction, and not its size. The other quantities are unchecked. Measured with Gd alone, in other stacks: about −0.35 V from a cap of unknown dose, though +0.11 V without the gate's silicon overlayer (Caraveo-Frescas et al., Applied Physics Letters, 2012). Measured with Ti alone, in other stacks: about +0.25 V for 1 nm of its oxide (Maeng et al., Applied Physics Letters 96, 082905, 2010).", "limits": "There is no silicon channel, gate metal or fixed charge, and the layer was put at the interface by hand. The potentials have no explicit long-range electrostatics. PET-MAD's energies favour large dipoles more than r²SCAN's do, so it probably exaggerates differences between layers. The slab's free faces can set its gap. The melt's height is fixed by an assumed volume for each oxide, which the added thickness mostly repeats.", "note": "This is one small glass. Its step scatters from glass to glass by 0.6 to 1.2 V, depending on the layer, so only the mean of many is a prediction. A state's shares are of its weight inside VASP's PAW spheres, and another division would give other shares.", "zero_of_the_shifts": "The blank only adds HfO₂ to HfO₂, which should shift nothing, yet its vacuum step lies 0.26 ± 0.05 V from that of the stack with no layer, for an unknown cause. So the zero of these shifts is unsure by about that much, and those from the blank were mostly more negative than the measured ones.", "threshold_shift_of_all_cells_V": {"mean": -0.309, "standard_error": 0.072, "cells": 126, "mean_from_the_stack_with_no_layer": -0.04}, "r2SCAN": {"vacuum_step_hafnia_less_silica_eV": -1.143, "slab_gap_eV": 3.361, "highest_filled_state_shares": {"O": 0.94, "Si": 0.0, "Hf": 0.02, "Gd": 0.02, "Ti": 0.01}, "lowest_empty_state_shares": {"O": 0.09, "Si": 0.01, "Hf": 0.01, "Gd": 0.0, "Ti": 0.89}, "threshold_shift_V": -0.222, "largest_force_left_eV_per_angstrom": 0.143, "dopants": {"Gd": {"effective_coordination_number": 6.65, "oxygen_bond_angstrom": 2.36, "share_of_its_oxygens_on_Si": 0.3, "share_of_its_oxygens_on_Hf": 0.78}, "Ti": {"effective_coordination_number": 3.81, "oxygen_bond_angstrom": 1.829, "share_of_its_oxygens_on_Si": 0.53, "share_of_its_oxygens_on_Hf": 0.4}}, "Si_O_Si_bridges": 41, "oxygens_on_one_Si": 14, "O_O_bonds": 0}, "structure_from_the_learned_potentials": {"cell_angstrom": [10.5, 10.5, 29.0], "elements": "O O O O O Si Si O Si Si Si Si O O O O O O Si O O O Si O Si Si O Si Si O O O O O O Si O O O O Si O O O O Si Si Si O O O Si Si Si O O O O O O O Si O O O Si O O Si Si O O Hf O O O Hf Hf O O O O Hf O O Hf O O Hf O Hf O O O Hf O O O O O Hf Hf O O O O O O O Hf O O O O O O O Hf Hf Hf Hf O O O O O Hf O O Hf Hf O O Hf Hf O O Hf Hf O Hf Hf O O O O O Gd O O O O O Gd O Ti Ti O O O O Gd O Gd Ti Ti", "tags": "0001110111010010110000111011001110100011000101001010110000100111100011111221121121211121112222111222211222222112111211222111222222121121121112211111111111111111111111", "positions_angstrom": [[0.65, 7.372, 8.642], [7.923, 1.244, 8.87], [8.606, 9.774, 5.857], [8.577, 7.294, 14.254], [4.59, 9.603, 12.081], [7.559, 7.121, 10.021], [7.054, 9.508, 6.3], [7.332, 5.814, 10.968], [7.922, 2.842, 9.27], [5.883, 5.713, 11.714], [3.577, 5.791, 7.232], [6.68, 3.275, 15.18], [9.646, 9.429, 8.165], [1.666, 3.479, 5.305], [9.053, 7.727, 10.162], [0.365, 2.667, 7.404], [0.454, 3.84, 11.811], [5.761, 6.729, 12.98], [6.63, 6.561, 7.035], [2.725, 1.775, 6.927], [2.504, 6.864, 6.633], [7.392, 6.573, 8.48], [9.429, 1.74, 14.774], [0.305, 1.304, 11.086], [5.205, 3.123, 10.969], [6.426, 0.661, 8.608], [5.305, 0.3, 9.753], [10.002, 2.579, 11.695], [10.016, 9.482, 6.597], [9.395, 3.806, 5.533], [7.334, 9.462, 13.158], [8.921, 3.002, 10.533], [6.566, 8.212, 10.711], [0.58, 0.2, 6.414], [4.791, 1.757, 11.73], [1.262, 1.297, 7.417], [8.175, 3.65, 7.846], [7.003, 2.709, 5.606], [6.402, 3.052, 9.861], [3.85, 3.624, 10.227], [0.353, 3.848, 6.257], [1.536, 0.612, 8.845], [5.041, 6.431, 7.324], [2.716, 0.163, 11.063], [3.737, 4.37, 6.487], [3.634, 8.035, 14.972], [5.783, 1.675, 5.916], [3.136, 2.977, 5.922], [0.109, 2.12, 15.837], [4.432, 2.27, 5.188], [8.838, 9.016, 18.547], [7.929, 3.869, 6.259], [3.38, 5.192, 10.209], [1.26, 0.299, 10.348], [6.676, 9.743, 7.873], [6.801, 7.912, 6.13], [5.627, 1.62, 7.55], [6.175, 0.134, 5.474], [4.715, 6.058, 10.592], [0.434, 5.36, 6.874], [0.163, 8.031, 6.18], [10.216, 8.462, 9.359], [0.653, 9.286, 10.454], [0.224, 8.469, 13.038], [2.76, 7.892, 13.63], [0.928, 6.899, 7.086], [2.892, 5.455, 8.664], [7.207, 5.324, 6.148], [4.391, 0.336, 11.086], [1.547, 4.696, 12.644], [2.306, 5.483, 11.389], [3.025, 9.074, 16.121], [8.394, 0.098, 19.685], [1.556, 0.145, 21.799], [10.301, 8.25, 23.809], [5.429, 6.442, 18.027], [7.997, 9.248, 15.028], [3.304, 1.561, 22.282], [1.066, 9.19, 18.266], [10.328, 0.985, 20.036], [6.805, 0.191, 23.753], [9.504, 0.091, 15.0], [10.302, 6.81, 22.285], [6.889, 4.097, 19.958], [6.722, 0.097, 15.73], [8.615, 5.174, 19.643], [5.052, 7.924, 21.995], [3.327, 9.227, 19.684], [1.729, 0.036, 19.648], [2.569, 3.69, 13.42], [5.053, 9.398, 23.384], [8.564, 5.396, 21.799], [3.303, 0.192, 23.755], [8.55, 7.922, 21.997], [3.351, 2.559, 17.788], [3.327, 1.297, 20.104], [3.88, 6.693, 15.804], [6.799, 8.25, 23.811], [5.053, 2.676, 21.992], [6.804, 5.44, 23.754], [5.053, 4.147, 23.382], [1.418, 5.27, 19.677], [5.353, 2.61, 14.444], [10.306, 5.441, 23.759], [3.303, 5.442, 23.757], [3.304, 8.252, 23.809], [8.564, 0.144, 21.799], [1.555, 5.394, 21.8], [10.305, 0.19, 23.757], [10.289, 7.639, 17.985], [8.564, 6.505, 18.109], [8.553, 2.673, 21.997], [3.336, 6.228, 20.009], [6.873, 6.627, 20.162], [1.882, 3.691, 18.544], [1.552, 7.923, 21.998], [5.179, 9.1, 17.862], [4.92, 10.344, 16.265], [3.302, 6.812, 22.284], [6.801, 6.811, 22.285], [1.553, 9.397, 23.384], [1.429, 6.432, 18.016], [8.35, 1.32, 18.153], [1.734, 1.156, 17.931], [5.058, 0.148, 21.798], [10.305, 3.0, 23.806], [8.554, 9.396, 23.384], [6.801, 3.002, 23.808], [1.556, 2.673, 21.995], [1.556, 4.146, 23.384], [6.98, 7.892, 18.451], [3.305, 3.001, 23.808], [6.712, 9.34, 19.883], [5.224, 5.296, 19.701], [6.802, 1.563, 22.283], [10.327, 6.676, 20.081], [7.221, 7.983, 16.416], [8.556, 4.146, 23.383], [4.988, 10.429, 19.643], [6.701, 1.35, 20.144], [6.835, 2.723, 18.441], [10.304, 1.56, 22.282], [5.054, 5.397, 21.798], [10.287, 4.069, 19.928], [8.007, 2.358, 15.154], [5.086, 8.735, 14.666], [6.184, 3.454, 16.714], [3.346, 7.616, 18.024], [3.368, 1.24, 15.819], [5.648, 4.168, 12.115], [5.035, 1.149, 17.947], [0.014, 8.055, 15.964], [0.741, 5.683, 13.647], [6.073, 6.313, 15.582], [4.676, 3.589, 18.898], [3.579, 2.819, 14.736], [10.313, 7.189, 14.263], [3.411, 3.78, 16.176], [6.972, 4.724, 14.598], [8.518, 3.842, 18.091], [9.562, 2.098, 13.17], [10.31, 2.595, 18.19], [1.8, 10.455, 13.869], [1.17, 10.445, 16.054], [6.028, 8.549, 12.469], [1.838, 9.195, 12.743]]}, "structure_after_r2SCAN": {"cell_angstrom": [10.5, 10.5, 29.0], "elements": "O O O O O Si Si O Si Si Si Si O O O O O O Si O O O Si O Si Si O Si Si O O O O O O Si O O O O Si O O O O Si Si Si O O O Si Si Si O O O O O O O Si O O O Si O O Si Si O O Hf O O O Hf Hf O O O O Hf O O Hf O O Hf O Hf O O O Hf O O O O O Hf Hf O O O O O O O Hf O O O O O O O Hf Hf Hf Hf O O O O O Hf O O Hf Hf O O Hf Hf O O Hf Hf O Hf Hf O O O O O Gd O O O O O Gd O Ti Ti O O O O Gd O Gd Ti Ti", "tags": "0001110111010010110000111011001110100011000101001010110000100111100011111221121121211121112222111222211222222112111211222111222222121121121112211111111111111111111111", "positions_angstrom": [[0.65, 7.372, 8.642], [7.923, 1.244, 8.87], [8.606, 9.774, 5.857], [8.992, 7.327, 14.116], [4.594, 9.567, 12.004], [7.59, 7.098, 10.01], [7.054, 9.508, 6.3], [7.406, 5.775, 10.943], [7.96, 2.846, 9.271], [5.969, 5.715, 11.706], [3.577, 5.791, 7.232], [7.153, 3.396, 14.938], [9.646, 9.429, 8.165], [1.666, 3.479, 5.305], [9.073, 7.708, 10.158], [0.365, 2.667, 7.404], [0.661, 3.866, 11.714], [5.936, 6.773, 12.946], [6.63, 6.561, 7.035], [2.725, 1.775, 6.927], [2.504, 6.864, 6.633], [7.392, 6.573, 8.48], [9.792, 1.839, 14.682], [0.36, 1.33, 11.082], [5.227, 3.127, 10.978], [6.426, 0.661, 8.608], [5.318, 0.317, 9.747], [10.125, 2.67, 11.616], [10.016, 9.482, 6.597], [9.395, 3.806, 5.533], [7.634, 9.452, 12.924], [9.03, 3.059, 10.463], [6.581, 8.188, 10.661], [0.58, 0.2, 6.414], [4.79, 1.754, 11.743], [1.262, 1.297, 7.417], [8.175, 3.65, 7.846], [7.003, 2.709, 5.606], [6.461, 3.037, 9.92], [3.903, 3.621, 10.18], [0.353, 3.848, 6.257], [1.536, 0.612, 8.845], [5.041, 6.431, 7.324], [2.747, 0.126, 10.989], [3.737, 4.37, 6.487], [4.128, 8.101, 14.844], [5.783, 1.675, 5.916], [3.136, 2.977, 5.922], [0.568, 2.215, 15.622], [4.432, 2.27, 5.188], [9.372, 9.23, 18.294], [7.929, 3.869, 6.259], [3.473, 5.204, 10.174], [1.253, 0.285, 10.342], [6.676, 9.743, 7.873], [6.801, 7.912, 6.13], [5.627, 1.62, 7.55], [6.175, 0.134, 5.474], [4.829, 6.047, 10.536], [0.434, 5.36, 6.874], [0.163, 8.031, 6.18], [10.216, 8.463, 9.354], [0.633, 9.302, 10.404], [0.682, 8.452, 12.872], [3.133, 7.821, 13.614], [0.928, 6.899, 7.086], [2.892, 5.455, 8.664], [7.207, 5.324, 6.148], [4.4, 0.343, 11.06], [1.774, 4.662, 12.591], [2.461, 5.55, 11.382], [3.535, 9.176, 15.964], [8.933, 0.314, 19.417], [2.114, 0.339, 21.517], [10.858, 8.444, 23.527], [5.99, 6.658, 17.863], [8.438, 9.312, 14.747], [3.861, 1.755, 22.0], [1.6, 9.356, 18.101], [10.875, 1.186, 19.769], [7.362, 0.385, 23.472], [9.904, 0.19, 14.796], [10.859, 7.004, 22.004], [7.441, 4.292, 19.671], [7.201, 0.176, 15.423], [9.147, 5.389, 19.378], [5.61, 8.118, 21.713], [3.907, 9.482, 19.461], [2.288, 0.239, 19.4], [2.842, 3.63, 13.261], [5.61, 9.592, 23.102], [9.121, 5.59, 21.518], [3.86, 0.386, 23.473], [9.107, 8.116, 21.716], [3.88, 2.726, 17.615], [3.894, 1.536, 19.804], [4.531, 6.818, 15.692], [7.356, 8.444, 23.53], [5.61, 2.87, 21.71], [7.362, 5.634, 23.472], [5.61, 4.341, 23.101], [1.962, 5.47, 19.423], [5.858, 2.551, 14.383], [10.863, 5.635, 23.477], [3.86, 5.636, 23.475], [3.861, 8.446, 23.528], [9.121, 0.338, 21.518], [2.113, 5.588, 21.518], [10.862, 0.384, 23.475], [10.816, 7.824, 17.783], [9.087, 6.719, 17.846], [9.111, 2.867, 21.715], [3.883, 6.409, 19.776], [7.44, 6.826, 19.915], [2.464, 3.887, 18.35], [2.11, 8.117, 21.717], [5.736, 9.347, 17.627], [5.413, 10.515, 15.996], [3.859, 7.006, 22.002], [7.358, 7.005, 22.004], [2.111, 9.591, 23.103], [1.948, 6.613, 17.777], [8.866, 1.541, 17.907], [2.285, 1.336, 17.701], [5.615, 0.342, 21.517], [10.862, 3.194, 23.524], [9.111, 9.59, 23.102], [7.359, 3.196, 23.526], [2.113, 2.867, 21.713], [2.113, 4.34, 23.102], [7.516, 8.114, 18.209], [3.863, 3.195, 23.527], [7.26, 9.568, 19.625], [5.781, 5.478, 19.462], [7.36, 1.757, 22.002], [10.86, 6.879, 19.828], [7.657, 8.141, 16.182], [9.114, 4.34, 23.102], [5.566, 10.677, 19.36], [7.238, 1.58, 19.856], [7.369, 2.973, 18.126], [10.862, 1.754, 22.001], [5.612, 5.591, 21.516], [10.822, 4.299, 19.652], [8.437, 2.471, 15.265], [5.458, 8.952, 14.39], [6.73, 3.971, 16.43], [3.905, 7.816, 17.854], [3.787, 1.298, 15.543], [5.614, 4.19, 12.127], [5.608, 1.4, 17.618], [0.475, 8.216, 15.778], [1.038, 5.605, 13.68], [6.703, 6.221, 15.5], [5.25, 3.794, 18.614], [4.031, 2.844, 14.509], [10.747, 7.227, 14.139], [3.912, 3.849, 15.937], [7.44, 4.714, 14.102], [9.046, 4.077, 17.812], [9.676, 2.27, 13.106], [10.846, 2.799, 17.93], [2.258, 10.47, 13.709], [1.621, 10.544, 15.863], [6.173, 8.603, 12.444], [2.342, 9.159, 12.63]]}, "run_times": ["melt and quench of 2 cells with the learned potential PET-MAD, 64 runs (166 atoms): 3,699 to 5,642 s each on 4 vCPUs (AMD EPYC).", "r²SCAN relaxation in VASP, 128 runs (166 atoms): 1,316 to 18,866 s each on 16 vCPUs (AMD EPYC, Intel Xeon).", "HSE06 single point in VASP, 4 runs (166 atoms): 1,279 to 2,992 s each on 16 vCPUs (AMD EPYC, Intel Xeon)."]}